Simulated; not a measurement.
{"formula": "YAgSn2S4", "space_group": "P2/m", "property": "lattice thermal conductivity", "of": {"temperature_K": 300}, "method": {"name": "harmonic phonons by finite displacements in r²SCAN", "program": "Our DFT code for the forces and phonopy 4.13 for the interpolation, with our own scripts for the force constants and sums", "known_error": "In our tests of r²SCAN, 11 of 136 crystals with a measured structure had an imaginary mode, and in 7 crystals whose lowest mode was at 20i to 73i cm⁻¹, VASP's lay within 9 cm⁻¹ of it."}, "notes": ["Wavevectors q are in the reciprocal axes of the conventional cell.", "The values leave out spin–orbit coupling.", "The remaining notes are on the crystal's structure and ground state.", "r²SCAN puts Cu's and Ag's filled d levels too high, so such a compound's gap is typically 0.6 to 1.1 eV too narrow, and can close."], "values": {"conductivity_W_per_m_K": null}, "structure": {"cell": {"a": 6.853, "b": 4.02, "c": 7.111, "beta": 109.16}, "sites": [["Ag", "1a", 0, 0, 0], ["Y", "1e", 0.5, 0.5, 0], ["Sn", "1f", 0, 0.5, 0.5], ["Sn", "1g", 0.5, 0, 0.5], ["S", "2m", 0.2632, 0, 0.7649], ["S", "2n", 0.2519, 0.5, 0.2365]], "relaxed_in": "r²SCAN", "starting_structure": "a calculated one from the Alexandria database"}, "ground_state": {"method": "r²SCAN", "program": "our DFT code", "energy_above_hull_meV_per_atom": 119, "magnetic_order": "none"}, "notes_on_the_results": {"notes": ["No conductivity was calculated, since the Boltzmann equation needs every phonon to be real.", "There are imaginary modes at 6 of the 8 wavevectors that were calculated. The lowest calculated mode is 58i cm⁻¹ at q = (1/2, 1/2, 0). It has 62% of its kinetic energy on S and 38% on Sn. S moves furthest. So the crystal would distort at 0 K, unless zero-point motion prevents it. Heat can make such a structure stable, which harmonic phonons can't show."]}, "run_times": {"this_property": ["Our DFT code, r²SCAN single point (8 atoms, 288 k-points): 27 s on 4 vCPUs (Intel Xeon).", "Our DFT code, r²SCAN single point, 77 runs: from 7 s (8 atoms, 288 k-points) to 40 s (16 atoms, 144 k-points) on 16 vCPUs, summing to 22 min.", "Our DFT code, r²SCAN DFPT permittivity and Born charges with their ground state (8 atoms, 120 k-points, 576-point k-mesh for the density and further k-points of its own for the field's response): 66 s on 16 vCPUs (AMD EPYC).", "phonopy, phonon spectrum and thermal properties from given force constants (8 atoms): 2 s on 4 vCPUs (AMD EPYC).", "phonopy, phonon density of states from given force constants (8 atoms): 2 s on 4 vCPUs (AMD EPYC).", "Together these used 6.2 vCPU-hours."]}}